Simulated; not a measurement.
{"reaction": "SiH2(NHtBu)2 → Si(NHtBu)2 + H2", "what": "Reductive elimination of H–H from bis(tert-butylamino)silane (BTBAS), in the gas", "ligands": {"NHtBu": "tert-butylamido"}, "about": "Each species is calculated as one uncharged molecule in vacuum, in its lowest form found, whatever its form in a real solid, liquid or vapour. Molecules are chosen to fill series, and some have never been made.", "series": ["Reductive elimination of H–H from SiH2Z2, in the gas"], "method": {"program": "The DFT code, in Gaussian basis sets, with all electrons and scalar relativity (X2C).", "structures": "Shapes, conformers and spins were searched with the learned potential OrbMol-v2. The lowest few of each spin were then relaxed in PBE0-D3(BJ), which also gave the harmonic vibrations. That used x2c-TZVPPall on C and H, and the energies' basis on other atoms.", "energies": "Single points on those structures, each with a search for lower electronic states, in x2c-TZVPPall (quadruple zeta from K on) with added diffuse functions, and with no counterpoise correction. Open shells are unrestricted, and so is a singlet where that lowers it. Each species has the spin that is lowest in ωB97M-V, which is the main method. ωB97M(2) is a double hybrid.", "CCSD(T)": "On restricted Hartree–Fock orbitals, in x2c-TZVPPall, plus MP2's change on going to x2c-QZVPPall with added diffuse functions. Hf to Hg instead have cc-pwCVTZ-PP and cc-pwCVQZ-PP, with core potentials. The valence is correlated, with any shells just under it, and the rest is frozen. It isn't extrapolated to a complete basis.", "thermal_terms": "An ideal gas at 1 bar, of rigid rotors with PBE0-D3(BJ)'s unscaled harmonic vibrations. The entropy of modes under about 100 cm⁻¹ is damped by Grimme's formula. Only one conformer counts, so entropies and free energies of floppy molecules are rough. All the methods share these terms, and the spin–orbit shift.", "charges_and_bond_orders": "Intrinsic charges and spin populations come from the DFT code's own form of intrinsic atomic orbitals, and bond orders are Wiberg–Mayer indices in similar orbitals.", "spin_orbit_coupling": "Only degenerate radicals' first-order lowering is counted, from their PBE0 orbitals, or for a free atom from the DFT code's built-in PBE atom."}, "check_against_measurements": "On 16 measured enthalpies of reductive elimination (of H2, CH4, SiH4 or a halogen, mostly from groups 13 and 14), ωB97M-V is off by a mean of 11 kJ/mol (3.7%), and passes the marks that were set beforehand. Its changes between like molecules are 14% off, and 16 of the 16 clear ones have the right sign. The other methods' mean errors are PBE0-D3(BJ) 2.6% on 17, r²SCAN-D4 5.1% on 17, ωB97M(2) 2.3%, CCSD(T) 2.1% on 17. Cases that the two ωB97M functionals were probably fitted to don't count for those.", "check_of_the_search": "Of 139 random reactions that were searched again, with 2.5 times the effort and other random starts, 0 of 263 species and 2 of 32 saddles came out over 4 kJ/mol lower. The largest fall in a barrier was 41 kJ/mol (13%). The reaction enthalpies moved by a mean of 0.1 kJ/mol (0.04%). That leaves out 1 whose repeat hadn't ended.", "products_less_reactants": {"enthalpy_at_298_K_kJ_per_mol": {"ωB97M-V": 125.8, "PBE0-D3(BJ)": 133.2, "r²SCAN-D4": 132.8, "ωB97M(2)": 126.5, "CCSD(T)": 127.3}, "agreement": "The 5 values agree on its sign. They span 7 kJ/mol, or 6% of ωB97M-V's.", "its_parts_kJ_per_mol": {"ωB97M-V electronic energy": 137.8, "spin–orbit shift": 0.0, "PBE0-D3(BJ) zero-point energy": -19.6, "heating to 298 K": 7.6}, "PBE0-D3(BJ)_entropy_at_298_K_J_per_mol_K": 116, "ωB97M-V_Gibbs_energy_at_1_bar_kJ_per_mol": {"298 K": 91, "500 K": 67, "700 K": 44}, "D3(BJ)_dispersion's_part_of_PBE0's_value_kJ_per_mol": 8.0}, "barrier": {"path": "One step, in the reactant's spin, in which a hydrogen moves from the centre to the ligand, which leaves. No other mechanism was searched, and one may be faster.", "search": "It's the lowest found in 48 tries with the learned potential OrbMol-v2, refined in PBE0-D3(BJ). Only the potential's own saddle, which lies close by, was followed downhill to both sides.", "check_against_measurements": "A check on 9 measured activation energies (of β-hydride elimination from alkyls of B, Al and Ga, and of the decay of SiH4, Si2H6 and GeH4) missed its marks, as only 5 gave a saddle in PBE0. With ωB97M-V added for such saddles, 9 of the same cases give one, and ωB97M-V is off by a mean of 10 kJ/mol (6.3%), and most on Si2H6, whose saddle lies under its products. Its changes between like molecules are 83% off, and too few are clear for a verdict.", "from_the_separate_reactants_to_the_saddle_without_tunnelling": {"enthalpy_at_298_K_kJ_per_mol": {"ωB97M-V": 292.6, "PBE0-D3(BJ)": 279.0, "r²SCAN-D4": 275.4, "ωB97M(2)": 300.1, "CCSD(T)": 293.9}, "agreement": "The 5 values agree on its sign. They span 25 kJ/mol, or 8% of ωB97M-V's.", "its_parts_kJ_per_mol": {"ωB97M-V electronic energy": 303.5, "spin–orbit shift": 0.0, "PBE0-D3(BJ) zero-point energy": -10.6, "heating to 298 K": -0.3}, "PBE0-D3(BJ)_entropy_at_298_K_J_per_mol_K": 0, "ωB97M-V_Gibbs_energy_at_1_bar_kJ_per_mol": {"298 K": 293, "500 K": 293, "700 K": 293}, "D3(BJ)_dispersion's_part_of_PBE0's_value_kJ_per_mol": 1.5}, "saddle_in_PBE0-D3(BJ)": {"imaginary_wavenumber_cm⁻¹": 1135, "breaking": [{"bond": "Si–H", "length_Å": 1.527, "order": 0.63}, {"bond": "Si–H", "length_Å": 1.709, "order": 0.68}], "forming": [{"bond": "H–H", "length_Å": 1.093, "order": 0.27}], "moving_hydrogen's_intrinsic_charge_e": 0.04, "centre's_intrinsic_charge_e": 0.63, "atoms_Å": "Si 0.000 0.000 0.000; H -0.611 -1.249 -0.631; H -1.384 -0.512 -0.861; C -1.994 1.989 2.945; C -2.082 1.241 1.621; C -2.312 2.234 0.492; C -3.238 0.243 1.661; N -0.813 0.536 1.415; H -2.926 2.516 3.161; H -1.806 1.295 3.769; H -1.180 2.716 2.919; H -2.398 1.716 -0.467; H -3.242 2.780 0.657; H -1.491 2.951 0.433; H -4.196 0.749 1.802; H -3.102 -0.468 2.478; H -3.281 -0.318 0.725; H -0.503 0.079 2.259; C 1.848 2.926 -0.393; C 1.667 1.788 -1.400; C 2.767 0.756 -1.209; C 1.733 2.345 -2.818; N 0.356 1.151 -1.233; H 1.062 3.675 -0.518; H 1.786 2.543 0.628; H 2.813 3.423 -0.519; H 2.744 0.332 -0.202; H 2.653 -0.065 -1.919; H 3.745 1.218 -1.356; H 0.934 3.073 -2.983; H 1.619 1.542 -3.547; H 2.685 2.849 -2.996; H -0.379 1.767 -1.544"}}, "rates": {"method": "Transition-state theory for this one path, with no tunnelling or recrossing. It's capped where the step or its reverse would outrun the collisions of hard spheres 5 Å across. It's the forward rate alone, in the high-pressure limit, so a small molecule at a reactor's pressure can be far slower, and a surface far faster. The rates aren't checked against measurements, and an error of 10 kJ/mol changes one 8-fold at 300 °C. The methods share their entropies, whose error can be tenfold too, and isn't in the spread.", "200 °C": {"log10_of_the_rate_per_s": {"ωB97M-V": -19.3, "PBE0-D3(BJ)": -17.8, "r²SCAN-D4": -17.4, "ωB97M(2)": -20.1, "CCSD(T)": -19.5}, "spread_across_methods_in_powers_of_ten": 2.7, "in_ωB97M-V": {"set_by": "the saddle", "ΔH_kJ_per_mol": 292, "log10_of_the_prefactor_of_exp(−ΔH/RT)_per_s": 12.9}}, "300 °C": {"log10_of_the_rate_per_s": {"ωB97M-V": -13.6, "PBE0-D3(BJ)": -12.4, "r²SCAN-D4": -12.0, "ωB97M(2)": -14.3, "CCSD(T)": -13.7}, "spread_across_methods_in_powers_of_ten": 2.3, "in_ωB97M-V": {"set_by": "the saddle", "ΔH_kJ_per_mol": 292, "log10_of_the_prefactor_of_exp(−ΔH/RT)_per_s": 13.0}}, "400 °C": {"log10_of_the_rate_per_s": {"ωB97M-V": -9.6, "PBE0-D3(BJ)": -8.5, "r²SCAN-D4": -8.2, "ωB97M(2)": -10.2, "CCSD(T)": -9.7}, "spread_across_methods_in_powers_of_ten": 1.9, "in_ωB97M-V": {"set_by": "the saddle", "ΔH_kJ_per_mol": 291, "log10_of_the_prefactor_of_exp(−ΔH/RT)_per_s": 13.0}}}, "species": [{"species": "SiH2(NHtBu)2", "name": "bis(tert-butylamino)silane (BTBAS)", "formula": "C8H22N2Si", "spin": "singlet", "starts_relaxed": {"by the learned potential": 32, "by DFT, until clearly higher": 2}, "in_PBE0-D3(BJ)": {"bonds_to_the_centre": [{"ligand": "H", "count": 2, "distances_Å": {"Si–H": 1.486}, "bond_order": 0.91, "relaxed_force_constant_N_per_m": 277, "ligand's_intrinsic_charge_e": -0.16}, {"ligand": "NHtBu", "count": 2, "distances_Å": {"Si–N": 1.719}, "bond_order": 0.87, "relaxed_force_constant_N_per_m": 406, "ligand's_intrinsic_charge_e": -0.35}], "angles_degrees": {"H–Si–H": [111], "H–Si–N": [102, 112, 113], "N–Si–N": [118]}, "centre's_charge_e": {"intrinsic": 1.02, "Bader": 2.96}, "dipole_moment_D": 1.22, "highest_filled_level_eV": -6.43, "orbital_gap_eV": 6.19, "zero_point_energy_kJ_per_mol": 774.4, "entropy_at_298_K_J_per_mol_K": 502, "strongest_harmonic_infrared_bands_[cm⁻¹,km/mol]": [[927, 238], [938, 153], [1271, 189], [2184, 141], [3126, 131]], "atoms_Å": "Si 0.000 0.000 0.000; H 0.107 -1.473 -0.159; H -1.051 0.551 -0.901; C -0.699 2.568 1.665; C -0.980 1.265 2.402; C -2.491 1.071 2.527; C -0.355 1.324 3.794; N -0.390 0.149 1.667; H -1.132 3.407 2.212; H 0.373 2.738 1.564; H -1.143 2.560 0.667; H -2.715 0.136 3.046; H -2.953 1.887 3.088; H -2.950 1.026 1.538; H -0.786 2.135 4.385; H 0.722 1.480 3.722; H -0.527 0.388 4.332; H -0.504 -0.728 2.154; C 3.082 1.693 1.004; C 2.790 0.685 -0.109; C 3.035 -0.725 0.413; C 3.710 0.954 -1.295; N 1.407 0.799 -0.563; H 2.889 2.712 0.659; H 2.442 1.496 1.866; H 4.124 1.637 1.327; H 2.395 -0.942 1.272; H 2.834 -1.466 -0.361; H 4.072 -0.831 0.736; H 3.537 1.956 -1.696; H 3.524 0.232 -2.092; H 4.759 0.889 -1.001; H 1.250 1.619 -1.127"}}, {"species": "Si(NHtBu)2", "name": "bis(tert-butylamido)silicon", "formula": "C8H20N2Si", "spin": "singlet", "spins_tried": ["singlet", "triplet"], "starts_relaxed": {"by the learned potential": 38, "by DFT, until clearly higher": 4}, "in_PBE0-D3(BJ)": {"bonds_to_the_centre": [{"ligand": "NHtBu", "count": 2, "distances_Å": {"Si–N": 1.724}, "bond_order": 1.09, "relaxed_force_constant_N_per_m": 400, "ligand's_intrinsic_charge_e": -0.29}], "angles_degrees": {"N–Si–N": [98]}, "centre's_charge_e": {"intrinsic": 0.58, "Bader": 1.54}, "dipole_moment_D": 1.83, "highest_filled_level_eV": -6.07, "orbital_gap_eV": 5.65, "zero_point_energy_kJ_per_mol": 728.5, "entropy_at_298_K_J_per_mol_K": 488, "strongest_harmonic_infrared_bands_[cm⁻¹,km/mol]": [[602, 151], [1027, 129], [1259, 321], [3039, 110], [3131, 221]], "atoms_Å": "Si 0.000 0.000 0.000; C -1.709 3.478 -0.313; C -0.850 2.510 -1.125; C 0.073 3.301 -2.051; C -1.751 1.611 -1.958; N -0.039 1.710 -0.212; H -1.081 4.127 0.303; H -2.379 2.926 0.348; H -2.310 4.114 -0.967; H 0.688 2.622 -2.643; H 0.739 3.946 -1.473; H -0.502 3.934 -2.731; H -1.168 0.908 -2.555; H -2.351 2.222 -2.635; H -2.428 1.033 -1.326; H 0.564 2.303 0.345; C 1.481 -1.098 3.423; C 1.754 -1.226 1.925; C 1.118 -2.506 1.403; C 3.262 -1.276 1.684; N 1.199 -0.065 1.237; H 0.406 -1.069 3.610; H 1.920 -0.178 3.818; H 1.909 -1.938 3.974; H 1.542 -3.365 1.926; H 1.297 -2.631 0.334; H 0.038 -2.505 1.563; H 3.717 -2.119 2.210; H 3.740 -0.360 2.042; H 3.473 -1.374 0.618; H 1.619 0.790 1.581"}}, {"species": "H2", "name": "hydrogen", "formula": "H2", "smiles": "[H][H]", "spin": "singlet"}], "run_times": ["search over shapes, conformers and spins, with the learned potential OrbMol-v2, 3 runs (2 to 33 atoms): 10 to 97 s each on 4 vCPUs (AMD EPYC, Intel Xeon).", "PBE0-D3(BJ) relaxations and vibrations, in the DFT code, 2 runs (31 to 33 atoms): 90 to 94 s each on 16 vCPUs (AMD EPYC).", "single points in four functionals, with PBE0's charges and bond orders, in the DFT code, 3 runs (31 to 33 atoms): 82 to 84 s each on 16 vCPUs (AMD EPYC).", "PBE0-D3(BJ) relaxations and vibrations, in the DFT code (2 atoms): 3 s on 4 vCPUs (AMD EPYC).", "single points in four functionals, with PBE0's charges and bond orders, in the DFT code (2 atoms): 10 s on 4 vCPUs (AMD EPYC).", "CCSD(T) in a triple-zeta basis, and MP2 in a quadruple-zeta one, in the DFT code (33 atoms): 48 s on one H200.", "CCSD(T) in a triple-zeta basis, and MP2 in a quadruple-zeta one, in the DFT code, 2 runs (31 to 33 atoms): 42 to 58 s each on one H100.", "CCSD(T) in a triple-zeta basis, and MP2 in a quadruple-zeta one, in the DFT code (2 atoms): 3 s on 4 vCPUs (AMD EPYC).", "search for the saddle point, with the learned potential OrbMol-v2 (33 atoms): 933 s on 4 vCPUs (AMD EPYC).", "PBE0-D3(BJ) saddle search and vibrations, in the DFT code (33 atoms): 118 s on 16 vCPUs (AMD EPYC)."]}